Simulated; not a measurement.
{"material": "amorphous Si₀.₇Al₀.₃O₁.₈₅ on monolayer MoS₂", "family": "amorphous insulators on monolayer channels", "design": {"channel": "MoS2", "host": "Si", "guest": "Al", "share": 0.3, "nitrogen": 0}, "what": "one periodic stack of amorphous Si₀.₇Al₀.₃O₁.₈₅ and monolayer MoS₂, with two interfaces", "formula": "Al14Mo12H8O89S24Si32", "method": "A stack is periodic, with one perfect trigonal prismatic sheet of 12 formula units between the two faces of a film of the insulator. The film was melted and quenched alone by the learned potential PET-MAD, with every mass set to 25 u, and four hydrogens on each face, which extra anions balance (two H₂O in an oxide). Restraints kept it within 21 Å, the anions apart, and each hydrogen on an anion near its face. That potential, with D3's dispersion, laid the sheet on the film and set the stack's height. Then r²SCAN+rVV10 relaxed its atoms for up to about eight steps at Γ, and r²SCAN at one other k-point lined up the sheet and the film's middle by the potentials at their atoms. The insulator's edges are medians over 6 cells of the glass alone, which PET-MAD quenched and r²SCAN relaxed. They are from PBE0 with 1/ε∞ of exact exchange, in one snapshot of PET-MAD's zero-point and 300 K vibrations. The sheet is cut from the 2H crystal, as r²SCAN+rVV10 relaxes that. Its edges are the free sheet's in HSE06, each moved as spin–orbit coupling moves r²SCAN's. The code is our DFT code, but for the crystal, the spin–orbit shifts and the glass's ε∞, which are VASP's.", "check_against_measurements": {"summary": "This method failed its check, against 20 barriers for holes by photoemission on MoS₂ and WS₂ of one or more layers. A change of insulator was 1.31 eV off (root mean square), where 0.5 was allowed and predicting no change gives 1.28. The values were 1.0 eV off, and the worst, one each of TiO₂ and ZnO, 2.5 eV. Three changes of channel on silica were 0.95 eV off, against 0.57. Six conduction edges by internal photoemission were from 0.4 eV too low to 1.4 eV too high. These figures are from before hydrogen was tethered to the anions in the melt. The channel's gap, which the barrier for electrons subtracts, is unchecked, as are the density, the permittivity and the bonds.", "properties": {}}, "caveats": ["The barriers rest on the dipoles of the film's faces, which the potential and the assumed amount of hydrogen set, and the standard errors leave that out. The potential feels no long-range field, and nothing keeps a film unpolarised. So a stack's barriers are for the film's middle, between faces whose own can differ by 2 eV. An insulator that is grown on a sheet may meet it quite differently, and its screening of the sheet's gap isn't included.", "A stack has a gap if r²SCAN gives it over 0.3 eV at its one k-point. The others are averaged in, and the mean is unsound if they are the majority.", "By our own rule, a cell is partly crystallised if its cations' strongest Bragg peak is over half a perfect crystal's. Glassy ones have 0.15 to 0.4 of it, and some lie between.", "The hybrid's gaps of these glasses can miss those of real films by about 2 eV either way. Silica's is 9.9 eV against a measured 8.9 (Afanas'ev and Stesmans, 2000).", "The quick quench leaves defects in some films, such as molecules of water, or silicon with under four anions."], "against_photoemission": "This very pair wasn't compared. In the check's SiO₂ on monolayer MoS₂, the insulator's conduction edge over the channel's valence edge is 1.41 eV above one group's measured value. In the check's SiO₂ on multilayer MoS₂, the insulator's conduction edge over the channel's valence edge is 0.97 eV above one group's measured value. This design may miss by another amount.", "this_stack": {"electron_barrier_ev": 3.289, "hole_barrier_ev": 3.559, "r2scan_gap_at_one_k_point_ev": 2.14}, "mean_of_all_stacks": {"electron_barrier_ev": 3.076, "hole_barrier_ev": 3.774, "percent_with_a_gap": 93.75}, "partly_crystallised": false, "strongest_bragg_peak_of_the_cations": 0.216, "closest_pair_across_without_hydrogen": {"atoms": "S–O", "angstrom": 3.08}, "hydrogens_on_no_anion": 0, "oxygens_with_two_or_more_hydrogens": 1, "silicons_with_under_four_anions": 0, "quench_ps": 13.8, "structure_from_learned_potential": {"lattice_angstrom": [[11.0, 0.0, 0.0], [-5.5, 9.526, 0.0], [0.0, 0.0, 29.272]], "sites_fractional": [["Mo", 0.1504, 0.6567, 0.0537], ["S", 0.8155, 0.3233, 0.0004], ["S", 0.8183, 0.3244, 0.1063], ["Mo", 0.3164, 0.9885, 0.0546], ["S", 0.9844, 0.6566, 0.0004], ["S", 0.984, 0.6572, 0.1066], ["Mo", 0.1505, 0.1561, 0.0527], ["S", 0.8176, 0.822, 0.9999], ["S", 0.8177, 0.824, 0.1061], ["Mo", 0.3179, 0.49, 0.0531], ["S", 0.9837, 0.1566, 0.9994], ["S", 0.9823, 0.1559, 0.105], ["Mo", 0.4834, 0.8225, 0.0537], ["S", 0.1512, 0.4913, 0.0002], ["S", 0.1502, 0.489, 0.1062], ["Mo", 0.4846, 0.3241, 0.0539], ["S", 0.1518, 0.9889, 0.0005], ["S", 0.1491, 0.9904, 0.1067], ["Mo", 0.651, 0.6564, 0.0533], ["S", 0.3189, 0.3238, 0.0], ["S", 0.3161, 0.3226, 0.1058], ["Mo", 0.8163, 0.9887, 0.0525], ["S", 0.4847, 0.6573, 0.0004], ["S", 0.4844, 0.6562, 0.1065], ["Mo", 0.6502, 0.1562, 0.054], ["S", 0.3173, 0.8234, 0.001], ["S", 0.3171, 0.8218, 0.1073], ["Mo", 0.8174, 0.4909, 0.0535], ["S", 0.482, 0.1551, 0.0021], ["S", 0.4841, 0.1573, 0.1075], ["Mo", 0.9841, 0.8228, 0.0533], ["S", 0.6509, 0.4899, 0.0004], ["S", 0.6515, 0.4914, 0.1067], ["Mo", 0.9834, 0.3234, 0.0527], ["S", 0.6485, 0.9894, 0.0004], ["S", 0.6512, 0.9892, 0.1064], ["O", 0.9878, 0.6062, 0.3058], ["O", 0.1652, 0.1065, 0.8376], ["O", 0.8987, 0.5538, 0.7748], ["O", 0.1477, 0.5609, 0.7525], ["O", 0.3756, 0.3132, 0.7935], ["O", 0.2549, 0.4914, 0.341], ["O", 0.5754, 0.4552, 0.3178], ["Si", 0.606, 0.2757, 0.4354], ["Al", 0.8822, 0.1194, 0.5492], ["O", 0.2944, 0.1536, 0.2432], ["Si", 0.1367, 0.3489, 0.3165], ["O", 0.6385, 0.2547, 0.6331], ["Si", 0.0276, 0.5397, 0.795], ["Si", 0.4026, 0.171, 0.5446], ["Al", 0.8121, 0.1891, 0.4581], ["O", 0.8245, 0.5774, 0.6924], ["O", 0.124, 0.1399, 0.4358], ["O", 0.6874, 0.7014, 0.6721], ["O", 0.3637, 0.0092, 0.5379], ["O", 0.553, 0.5811, 0.8073], ["Si", 0.324, 0.5387, 0.3921], ["O", 0.6012, 0.3793, 0.8413], ["Al", 0.6823, 0.3923, 0.584], ["O", 0.9292, 0.7794, 0.6319], ["O", 0.3651, 0.5314, 0.7441], ["O", 0.95, 0.2266, 0.4165], ["Si", 0.0215, 0.1291, 0.3959], ["O", 0.4057, 0.7088, 0.3951], ["Si", 0.6882, 0.8281, 0.6979], ["O", 0.4822, 0.172, 0.3111], ["O", 0.9174, 0.4446, 0.6304], ["O", 0.0891, 0.4728, 0.5572], ["Si", 0.801, 0.0218, 0.6461], ["Si", 0.3277, 0.8911, 0.578], ["O", 0.6952, 0.5335, 0.6118], ["O", 0.6277, 0.4385, 0.7537], ["O", 0.4319, 0.4864, 0.4011], ["O", 0.1197, 0.0533, 0.6351], ["O", 0.5677, 0.7765, 0.5346], ["Si", 0.4026, 0.8177, 0.266], ["O", 0.1869, 0.4738, 0.4269], ["O", 0.7572, 0.3573, 0.3198], ["O", 0.0996, 0.3016, 0.7267], ["O", 0.6398, 0.9102, 0.6614], ["O", 0.9633, 0.4624, 0.3823], ["O", 0.1237, 0.1938, 0.1926], ["Si", 0.3198, 0.4733, 0.6361], ["Al", 0.1794, 0.3853, 0.5436], ["O", 0.9546, 0.8173, 0.4281], ["O", 0.5837, 0.3423, 0.3869], ["Si", 0.9391, 0.4103, 0.5786], ["O", 0.5633, 0.2874, 0.5434], ["Si", 0.4757, 0.1242, 0.6384], ["O", 0.0971, 0.2165, 0.3501], ["O", 0.2138, 0.3405, 0.5994], ["O", 0.8454, 0.1157, 0.7729], ["O", 0.4146, 0.725, 0.8051], ["O", 0.3327, 0.5279, 0.5239], ["O", 0.9336, 0.1556, 0.8616], ["Si", 0.1461, 0.7412, 0.306], ["O", 0.8545, 0.1779, 0.669], ["O", 0.3645, 0.3704, 0.6617], ["Si", 0.9248, 0.4487, 0.3275], ["Al", 0.621, 0.881, 0.4863], ["Al", 0.1329, 0.1159, 0.4945], ["Si", 0.3956, 0.9762, 0.4476], ["Si", 0.2833, 0.9746, 0.7205], ["O", 0.9956, 0.6681, 0.4861], ["Si", 0.5412, 0.4303, 0.7993], ["O", 0.1965, 0.3261, 0.2699], ["O", 0.6905, 0.1948, 0.4244], ["Si", 0.0927, 0.894, 0.638], ["Al", 0.8642, 0.4988, 0.4899], ["O", 0.4899, 0.9215, 0.4722], ["O", 0.4192, 0.9602, 0.3926], ["Si", 0.5959, 0.3236, 0.3292], ["Si", 0.4168, 0.668, 0.5548], ["O", 0.15, 0.8804, 0.688], ["O", 0.4532, 0.9818, 0.6157], ["O", 0.4176, 0.9693, 0.2444], ["Si", 0.7857, 0.6453, 0.65], ["O", 0.8913, 0.9773, 0.3838], ["O", 0.2102, 0.7338, 0.355], ["O", 0.7831, 0.3355, 0.7203], ["O", 0.9747, 0.3922, 0.8187], ["Si", 0.0212, 0.4035, 0.4217], ["O", 0.2361, 0.711, 0.266], ["Si", 0.2069, 0.4679, 0.724], ["Al", 0.8461, 0.2162, 0.8169], ["O", 0.7721, 0.0617, 0.4997], ["Al", 0.2791, 0.7434, 0.7847], ["Si", 0.8158, 0.8235, 0.4119], ["O", 0.86, 0.9724, 0.6947], ["O", 0.4625, 0.8528, 0.3174], ["O", 0.3297, 0.8785, 0.7469], ["Si", 0.5673, 0.2191, 0.852], ["O", 0.0587, 0.939, 0.5059], ["O", 0.6108, 0.7796, 0.7455], ["O", 0.7154, 0.8361, 0.4491], ["O", 0.4923, 0.7754, 0.2326], ["O", 0.4555, 0.1486, 0.4552], ["O", 0.2254, 0.8897, 0.4544], ["Si", 0.2539, 0.268, 0.2291], ["O", 0.18, 0.8591, 0.6004], ["Al", 0.8017, 0.3071, 0.664], ["O", 0.3923, 0.4038, 0.2073], ["O", 0.6995, 0.4165, 0.4645], ["Si", 0.4852, 0.6545, 0.7763], ["O", 0.8399, 0.4598, 0.5497], ["O", 0.7252, 0.6868, 0.3805], ["O", 0.6865, 0.1869, 0.8361], ["Si", 0.7812, 0.4752, 0.7359], ["Al", 0.334, 0.0583, 0.2796], ["Al", 0.9329, 0.1548, 0.7235], ["O", 0.4241, 0.6084, 0.6065], ["O", 0.229, 0.514, 0.6703], ["O", 0.2923, 0.209, 0.5244], ["O", 0.4146, 0.1143, 0.8273], ["Al", 0.5851, 0.5211, 0.3737], ["O", 0.1342, 0.6837, 0.8206], ["O", 0.1867, 0.9017, 0.2973], ["Si", 0.3769, 0.8174, 0.3665], ["O", 0.8491, 0.2419, 0.5738], ["O", 0.0541, 0.2081, 0.5232], ["O", 0.3842, 0.1763, 0.6051], ["O", 0.3313, 0.7553, 0.562], ["O", 0.9315, 0.3832, 0.4691], ["Al", 0.2576, 0.2207, 0.6283], ["Si", 0.3002, 0.147, 0.8034], ["O", 0.2407, 0.0591, 0.7567], ["O", 0.0002, 0.3664, 0.306], ["O", 0.8484, 0.0105, 0.5965], ["Si", 0.0594, 0.8283, 0.4694], ["O", 0.4123, 0.0977, 0.689], ["O", 0.5475, 0.2005, 0.9072], ["H", 0.557, 0.7532, 0.2474], ["H", 0.3905, 0.4902, 0.2077], ["H", 0.0586, 0.2277, 0.1938], ["H", 0.507, 0.0333, 0.2308], ["H", 0.1326, 0.0177, 0.8526], ["H", 0.0063, 0.1397, 0.8481], ["H", 0.569, 0.1335, 0.9202], ["H", 0.9787, 0.2206, 0.8865]]}, "structure_after_r2scan": {"lattice_angstrom": [[11.0, 0.0, 0.0], [-5.5, 9.526, 0.0], [0.0, 0.0, 29.272]], "sites_fractional": [["Mo", 0.085, 0.574, 0.0513], ["S", 0.7521, 0.241, 0.9981], ["S", 0.7518, 0.241, 0.1046], ["Mo", 0.2509, 0.9067, 0.0516], ["S", 0.9185, 0.5742, 0.9979], ["S", 0.9183, 0.5742, 0.1046], ["Mo", 0.0852, 0.074, 0.0508], ["S", 0.7518, 0.7405, 0.9978], ["S", 0.7517, 0.7411, 0.1045], ["Mo", 0.2516, 0.407, 0.0508], ["S", 0.9183, 0.0744, 0.9976], ["S", 0.9183, 0.0734, 0.1042], ["Mo", 0.4181, 0.7413, 0.0511], ["S", 0.0847, 0.4074, 0.9978], ["S", 0.0856, 0.4071, 0.1046], ["Mo", 0.4189, 0.2413, 0.0508], ["S", 0.0851, 0.9068, 0.9978], ["S", 0.0845, 0.908, 0.1047], ["Mo", 0.5853, 0.5741, 0.0512], ["S", 0.252, 0.2408, 0.9972], ["S", 0.2521, 0.2399, 0.1035], ["Mo", 0.7514, 0.9074, 0.0509], ["S", 0.4186, 0.5745, 0.9978], ["S", 0.4182, 0.5744, 0.104], ["Mo", 0.5852, 0.074, 0.0513], ["S", 0.2511, 0.7407, 0.998], ["S", 0.2516, 0.7405, 0.1049], ["Mo", 0.7516, 0.4077, 0.0512], ["S", 0.4171, 0.0722, 0.9985], ["S", 0.4185, 0.0747, 0.1047], ["Mo", 0.9184, 0.7409, 0.0512], ["S", 0.5857, 0.4085, 0.9977], ["S", 0.5848, 0.4073, 0.1046], ["Mo", 0.9185, 0.2407, 0.0513], ["S", 0.5846, 0.9076, 0.9977], ["S", 0.5852, 0.9075, 0.1045], ["O", 0.0021, 0.6274, 0.3072], ["O", 0.1875, 0.125, 0.8386], ["O", 0.9196, 0.5773, 0.776], ["O", 0.169, 0.5837, 0.7533], ["O", 0.3975, 0.3344, 0.7953], ["O", 0.2714, 0.512, 0.3406], ["O", 0.5943, 0.4801, 0.319], ["Si", 0.6239, 0.2975, 0.4359], ["Al", 0.9022, 0.1423, 0.55], ["O", 0.2996, 0.1713, 0.244], ["Si", 0.1512, 0.3696, 0.3165], ["O", 0.6589, 0.2777, 0.634], ["Si", 0.0487, 0.5629, 0.796], ["Si", 0.4216, 0.193, 0.5456], ["Al", 0.83, 0.212, 0.4588], ["O", 0.8471, 0.6033, 0.6938], ["O", 0.1427, 0.1631, 0.4364], ["O", 0.7068, 0.7233, 0.6727], ["O", 0.3831, 0.0315, 0.5389], ["O", 0.5745, 0.6032, 0.8079], ["Si", 0.3411, 0.5604, 0.3915], ["O", 0.6261, 0.4042, 0.8422], ["Al", 0.7019, 0.4144, 0.5847], ["O", 0.9495, 0.8027, 0.6328], ["O", 0.3859, 0.5533, 0.7447], ["O", 0.9684, 0.2493, 0.4173], ["Si", 0.0394, 0.1518, 0.3966], ["O", 0.4241, 0.7305, 0.3942], ["Si", 0.7083, 0.8503, 0.6985], ["O", 0.4935, 0.1964, 0.3117], ["O", 0.9384, 0.4683, 0.631], ["O", 0.109, 0.4956, 0.5577], ["Si", 0.822, 0.0452, 0.6471], ["Si", 0.348, 0.914, 0.5791], ["O", 0.7165, 0.5555, 0.613], ["O", 0.6484, 0.4601, 0.7543], ["O", 0.4475, 0.5065, 0.4015], ["O", 0.1399, 0.0765, 0.6361], ["O", 0.5881, 0.8012, 0.5358], ["Si", 0.4161, 0.8428, 0.2653], ["O", 0.2044, 0.4973, 0.4266], ["O", 0.7717, 0.3776, 0.3208], ["O", 0.1194, 0.3248, 0.7274], ["O", 0.6602, 0.9323, 0.6618], ["O", 0.9777, 0.4842, 0.3837], ["O", 0.1023, 0.1885, 0.1964], ["Si", 0.3403, 0.4961, 0.6367], ["Al", 0.1995, 0.4087, 0.5441], ["O", 0.9748, 0.8415, 0.429], ["O", 0.6008, 0.3647, 0.3878], ["Si", 0.9593, 0.4334, 0.5792], ["O", 0.5822, 0.3094, 0.5444], ["Si", 0.4961, 0.1473, 0.6393], ["O", 0.1137, 0.2382, 0.3505], ["O", 0.2334, 0.3637, 0.6], ["O", 0.8659, 0.1406, 0.7745], ["O", 0.4349, 0.746, 0.806], ["O", 0.3533, 0.5512, 0.5247], ["O", 0.953, 0.1755, 0.8633], ["Si", 0.1607, 0.7625, 0.3071], ["O", 0.8743, 0.2008, 0.6701], ["O", 0.3851, 0.3933, 0.6623], ["Si", 0.9391, 0.4701, 0.3288], ["Al", 0.6409, 0.9053, 0.4873], ["Al", 0.1527, 0.1393, 0.495], ["Si", 0.4145, 0.9979, 0.4479], ["Si", 0.3051, 0.9959, 0.7213], ["O", 0.0138, 0.6909, 0.4871], ["Si", 0.5632, 0.4522, 0.8002], ["O", 0.2046, 0.3439, 0.2692], ["O", 0.7089, 0.2172, 0.4248], ["Si", 0.1131, 0.9172, 0.6391], ["Al", 0.8828, 0.5212, 0.4906], ["O", 0.5095, 0.9442, 0.4727], ["O", 0.4368, 0.9815, 0.3929], ["Si", 0.6109, 0.346, 0.3299], ["Si", 0.4372, 0.6912, 0.5556], ["O", 0.1704, 0.9037, 0.6891], ["O", 0.4745, 0.0054, 0.6164], ["O", 0.4295, 0.9944, 0.2452], ["Si", 0.8065, 0.6683, 0.651], ["O", 0.9092, 0.9995, 0.3849], ["O", 0.2261, 0.7543, 0.3559], ["O", 0.8059, 0.3602, 0.721], ["O", 0.9962, 0.4157, 0.8196], ["Si", 0.0385, 0.4263, 0.4224], ["O", 0.2498, 0.733, 0.2667], ["Si", 0.2277, 0.4907, 0.7246], ["Al", 0.8674, 0.2394, 0.8194], ["O", 0.7912, 0.086, 0.5008], ["Al", 0.3001, 0.7645, 0.785], ["Si", 0.8351, 0.8463, 0.4132], ["O", 0.8793, 0.9951, 0.6959], ["O", 0.4761, 0.8755, 0.3169], ["O", 0.3518, 0.8981, 0.7465], ["Si", 0.5895, 0.244, 0.8546], ["O", 0.0792, 0.9625, 0.5068], ["O", 0.6311, 0.8014, 0.7461], ["O", 0.7367, 0.8608, 0.4508], ["O", 0.5082, 0.8118, 0.2298], ["O", 0.4735, 0.17, 0.4557], ["O", 0.2445, 0.9112, 0.4552], ["Si", 0.2447, 0.2728, 0.2275], ["O", 0.2005, 0.8822, 0.6015], ["Al", 0.8229, 0.3309, 0.6646], ["O", 0.3709, 0.3985, 0.1979], ["O", 0.7179, 0.4375, 0.4654], ["Si", 0.5058, 0.676, 0.7771], ["O", 0.8587, 0.481, 0.5503], ["O", 0.7429, 0.708, 0.3827], ["O", 0.7108, 0.2123, 0.8408], ["Si", 0.8028, 0.499, 0.7368], ["Al", 0.3452, 0.0808, 0.2804], ["Al", 0.9519, 0.1793, 0.7249], ["O", 0.4451, 0.6313, 0.6072], ["O", 0.2503, 0.5376, 0.6711], ["O", 0.3117, 0.2314, 0.5253], ["O", 0.4407, 0.1377, 0.828], ["Al", 0.6025, 0.5431, 0.3749], ["O", 0.1564, 0.7074, 0.8211], ["O", 0.201, 0.9232, 0.2991], ["Si", 0.3935, 0.839, 0.3662], ["O", 0.8694, 0.2647, 0.5748], ["O", 0.074, 0.2317, 0.5239], ["O", 0.4038, 0.1984, 0.6061], ["O", 0.3508, 0.7776, 0.5632], ["O", 0.95, 0.4055, 0.4702], ["Al", 0.2773, 0.2437, 0.6289], ["Si", 0.3238, 0.168, 0.8049], ["O", 0.2642, 0.0796, 0.7583], ["O", 0.0142, 0.3873, 0.3075], ["O", 0.871, 0.0347, 0.5976], ["Si", 0.079, 0.8512, 0.4703], ["O", 0.4337, 0.12, 0.69], ["O", 0.5607, 0.2295, 0.9094], ["H", 0.5324, 0.7406, 0.2362], ["H", 0.3445, 0.4548, 0.1798], ["H", 0.0194, 0.1863, 0.2075], ["H", 0.5159, 0.0572, 0.2296], ["H", 0.1393, 0.0273, 0.8473], ["H", 0.0294, 0.1634, 0.8513], ["H", 0.5345, 0.1403, 0.9231], ["H", 0.984, 0.2245, 0.8921]]}, "definitions": "The barrier for holes is the channel's valence edge less the insulator's, and that for electrons is the insulator's conduction edge less the channel's. By our own rule, the glass's valence edge passes over one filled level for every 20 anions, which in oxides usually puts it 0.2 to 0.7 eV under the highest, and with nitrogen can put it further. Its conduction edge passes over up to as many empty levels that are spread over fewer than ten atoms.", "run_times": ["r²SCAN and HSE06 on the channel in our DFT code, 2 runs (3 to 12 atoms): 8 to 30 s each on 16 vCPUs (AMD EPYC, Intel Xeon).", "melt, quench and vibrations of the glass with PET-MAD, 6 runs (114 atoms): 998 to 3,211 s each on 4 vCPUs (AMD EPYC, Intel Xeon).", "r²SCAN relaxation of the glass in our DFT code, 6 runs (114 atoms): 89 to 119 s each on 16 vCPUs (AMD EPYC).", "levels of the glass in our DFT code, once with HSE06 and twice with dielectric-dependent PBE0, 6 runs (114 atoms): 182 to 553 s each on 16 vCPUs (AMD EPYC).", "melt and quench of the film with PET-MAD, 16 runs (143 atoms): 2,276 to 3,042 s each on 4 vCPUs (AMD EPYC).", "relaxation of the sheet on the film with PET-MAD and D3, 16 runs (179 atoms): 385 to 2,686 s each on 4 vCPUs (AMD EPYC).", "r²SCAN+rVV10 relaxation of the stack in our DFT code, 16 runs (179 atoms): 62 to 176 s each on 16 vCPUs (AMD EPYC, Intel Xeon)."]}